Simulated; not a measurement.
{"formula": "WCrIr6", "space_group": "P4/mmm", "property": "relaxed structure and formation energy", "method": {"name": "r²SCAN", "program": "dft", "known_error": "On magnetic metals in our tests, it missed measured formation enthalpies by 0.08 eV per atom and volumes by 2% on average. Its competing phases and elements may have used any of our builds. Put on one zero, their energies agreed within 0.13 meV per atom in nine of ten, but about one magnetic run in fifty ended in another state."}, "notes": ["A learned potential took the relaxation's first steps, and DFT finished it. No distortion of lower symmetry was looked for, except any that an order of spins or orbitals brings, so the crystal may be unstable against one.", "The values with spin–orbit coupling rest on a further run, with no atom moved and the spins started along c. All the others leave it out.", "The hull is built from a list of measured and predicted phases of these elements, in the same method. Most of those were relaxed by a learned potential and then loosely by DFT, which in a few left the potential's cell as it was.", "In our tests the cohesive energies of 22 transition metals missed by 0.4 eV per atom on average, and a compound carries its elements' errors in proportion.", "The states at the Fermi level are averaged over about 0.1 eV.", "A label such as Ir1 counts that element's sites, in the structure's order.", "The formation energy is relative to bcc W, antiferromagnetic bcc Cr and fcc Ir.", "Our list of phases has no other structure of this formula, so none was compared.", "r²SCAN puts the magnetic metals Cr, Fe and Co too low in energy beside many of their compounds, so one that has been made can seem unstable, most of all where that element is among its competing phases. In our tests, the formation energies of CoSb, Co₂P, Zr₂Co, HfCo₂, FeGe, FeSi and Cr₃Si lay about 0.1 to 0.2 eV per atom above measured ones, but those of Pt's alloys with Cr or Fe (CrPt₃, FePt, FePt₃ and Fe₃Pt) lay about as far below.", "r²SCAN can give a metal moments that are too large, or that the real one lacks, and can choose the wrong order."], "values": {"formation_energy_eV_per_atom": -0.306, "energy_above_hull_meV_per_atom": 2, "cohesive_energy_eV_per_atom": 7.08, "band_gap_eV": 0.0, "states_at_fermi_level_per_eV_per_atom": 0.55, "unenhanced_sommerfeld_coefficient_mJ_per_K2_per_mol_of_atoms": 1.29, "density_g_per_cm3": 20.32, "volume_Å3_per_atom": 14.19, "magnetic_order": "ferromagnetic", "kind_of_order_is_decided_in_this_method": true, "net_moment_μB_per_formula_unit": 2.12, "formation_energy_with_spin_orbit_eV_per_atom": -0.303, "band_gap_with_spin_orbit_eV": 0.0, "states_at_fermi_level_with_spin_orbit_per_eV_per_atom": 0.57, "dimensions_of_bonding": 3, "is_polar": false, "nearest_neighbours_Å": {"Ir–Ir": 2.71, "Cr–Ir": 2.72, "W–Ir": 2.72}, "neighbours": {"W": "12 Ir at 2.72 Å [cuboctahedron]", "Cr": "12 Ir at 2.72 Å [cuboctahedron]", "Ir1": "2 W at 2.72 Å, 2 Cr at 2.72 Å and 8 Ir at 2.72 Å [cuboctahedron]", "Ir2": "8 Ir (2 at 2.71 and 6 at 2.72 Å), 2 W at 2.72 Å and 2 Cr at 2.72 Å [cuboctahedron]"}, "shortest_distances_of_other_pairs_Å": {"W–W": 3.84, "W–Cr": 3.84, "Cr–Cr": 3.84}, "lowest_mixture_of_other_formulas": [{"formula": "CrIr3", "space_group": "Pm-3m", "share_of_atoms": 0.5, "formation_energy_eV_per_atom": -0.249, "structure_is_from": "the Materials Project"}, {"formula": "WIr3", "space_group": "P6_3/mmc", "share_of_atoms": 0.5, "formation_energy_eV_per_atom": -0.367, "structure_is_from": "the Materials Project"}], "energy_above_that_mixture_meV_per_atom": 2}, "structure": {"cell": {"a": 5.435, "c": 3.843}, "sites": [["W", "1a", 0, 0, 0], ["Cr", "1c", 0.5, 0.5, 0], ["Ir", "2f", 0, 0.5, 0], ["Ir", "4k", 0.2496, 0.2496, 0.5]], "relaxed_in": "r²SCAN", "before_relaxation": {"source": "a calculated one from the Alexandria database", "space_group": "P4/mmm", "cell": {"a": 5.466, "c": 3.867}, "sites": [["W", "1a", 0, 0, 0], ["Cr", "1c", 0.5, 0.5, 0], ["Ir", "2f", 0, 0.5, 0], ["Ir", "4k", 0.2508, 0.2508, 0.5]]}}, "run_times": {"relaxation_and_ground_state": ["The learned potential PET-OMat, first guess at the structure, which DFT may not use (8 atoms): 8 s on 4 vCPUs (AMD EPYC).", "r²SCAN single point, 9 runs: from 5 s (8 atoms, 300 k-points, light settings) to 34 s (8 atoms, 784 k-points, spin-polarised) on 4 vCPUs (AMD EPYC), summing to 2.2 min.", "r²SCAN single point, 5 runs (spin-polarised): from 12 s (16 atoms, 160 k-points, light settings) to 73 s (32 atoms, 220 k-points) on 16 vCPUs (AMD EPYC), summing to 2.6 min.", "r²SCAN relaxation, 2 runs (spin-polarised): 10 s (8 atoms, 320 k-points, 5 steps) and 58 s (32 atoms, 80 k-points, 4 steps) on 16 vCPUs (AMD EPYC).", "r²SCAN single point with band energies (8 atoms, 784 k-points, bands at 198 k-points, spin-polarised): 16 s on 16 vCPUs (AMD EPYC).", "r²SCAN single point with density of states (8 atoms, 250 k-points, 2,000-point k-mesh for the density of states, spin-polarised): 12 s on 16 vCPUs (AMD EPYC).", "r²SCAN+SOC single point with density of states (8 atoms, 250 k-points, 2,000-point k-mesh for the density of states): 27 s on 16 vCPUs (AMD EPYC).", "Together these used 84 vCPU-minutes."]}}